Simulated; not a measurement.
{"what": "Modifying a surface, as before an etch: O replaced by S, on bare tetragonal SrTiO₃(001), SrO-ended", "coverage": "12 exchanges in the cell, which is 9.9 per nm², or 3 for each (1×1) cell of the unreconstructed face (a tetragonal cell, with twice the cubic one's area)", "series": "The coverage changes, through 1, 3, 6, 9, 12 and 18 in the cell.", "method": "Plane-wave PAW DFT in our DFT code, with a smooth cutoff centred on 570 eV, a Γ-centred 2×2 mesh, a dipole correction, and Gaussian smearing of 0.02 eV, extrapolated to zero. Slabs and gases were relaxed in r²SCAN+rVV10. RPBE, rev-vdW-DF2 and HSE06 are single points on the r²SCAN+rVV10 structures and lattice, and of those only rev-vdW-DF2 has dispersion. The cell keeps the untreated lattice, so a modified layer can be strained. Energies have no zero-point, thermal or spin–orbit terms, and none is a barrier. Each slab's energy had a search for lower electronic states, spin-polarised ones included (a lighter one in HSE06). Each gas is the lowest of a few shapes, in each functional's own lowest spin, which needn't be the measured ground state.", "starting_surface": "Sr₂₄Ti₁₆O₅₆, over 121.1 Å². The slab was cut from the bulk crystal, with 5 planes, of which the lowest 2 are held. Its back is bare and relaxed. This slab is the plain cut of the crystal's low-temperature form, and leaves out any reconstruction of the real face.", "search": "Basin hopping with short anneals, on the learned potentials PET-MAD-XS and PET-MAD-S (1.6), which have no spin, tried 15,394 structures, with the added atoms on the surface, in its bonds and beneath it. From the lowest, 200 more were tried on another learned potential. The surface's own atoms could move, but none was added or lost beyond the exchange, which fixes only the net composition. A structure didn't count if a molecule had come off, if two like added atoms had bonded, if one lay among the held atoms, or if it stood over 6 Å above the starting top. DFT calculated 20 of them and relaxed 4, with PET-MAD-S choosing the optimiser's steps. The lowest in this cell needn't be the real surface's form, nor one that it can reach.", "known_errors": "This surface's values haven't been checked against measurements. On elemental metals, r²SCAN+rVV10 overbound 14 measured adatoms by a mean 12% of their bonds (0.41 eV), and RPBE erred by 5%. Against nine measured enthalpies of reactions among main-group gases, the bare electronic energies were off by a mean 2% (0.16 eV) in r²SCAN+rVV10, 8% in RPBE, 5% in rev-vdW-DF2 and 2% in HSE06. Against four of tungsten's fluorides, which also lack spin–orbit coupling, r²SCAN+rVV10 overbound by a mean 7% (0.9 eV). Removal energies haven't been checked against measurements, and aren't etch rates. They can jump by several eV between coverages, with how well the hole heals. Of about 1,600 whose remaining atoms another calculation also reached, a fifth were over 10% lower with the rest in its lowest known form. RPBE's removal energies can be far below the others'. In one test each on Si, TiN and HfO₂, relaxing the slabs in RPBE at its own volume raised them by 1, 5 and 19% (up to 0.65 eV), which closed under a fifth of that difference. A second search, twice as hard and from another seed, ended over 0.05 eV a cell above or below the first in 3 of 78 plain overlayers, and in 33 of 76 rebuilt layers. Those 33 differed by a median 3% of the mean reaction energy (0.04 eV), and four by over 10%. On the same structures and one k-point, VASP differed from our DFT code by a mean 0.7% in both 173 reaction energies (0.01 eV) and 100 removal energies (0.03 eV). Lower structures can still have been missed. A rebuilt layer's shift of levels depends on the structure that its search ended in, which all the methods share. In 76 such layers a second search moved it by a mean 22% (0.24 eV) in r²SCAN+rVV10, and by up to 2 eV, with a change of sign. It moved 78 plain overlayers' shifts by a mean 4%, and seven of those by 0.05 to 0.5 eV.", "doubts": ["Some of these results are doubtful; see the notes after them."], "lowest_structure_in_r²SCAN+rVV10": "Back bonds broken in the cell, besides those of the atoms that were exchanged: 0. Added atoms that lie beneath a neighbour: 4.", "reaction_energies_eV (negative is downhill)": [{"reaction": "O(surface) + H₂S(g) → S(surface) + H₂O(g)", "mean_from_the_starting_surface": {"r²SCAN+rVV10": 0.17, "RPBE": 0.14, "rev-vdW-DF2": 0.15, "HSE06": 0.08}, "methods_on_its_sign": "they agree", "mean_from_9_to_12_in_the_cell": {"r²SCAN+rVV10": 1.38, "RPBE": 0.95, "rev-vdW-DF2": 1.19, "HSE06": 1.26}}, {"reaction": "O(surface) + 1/2 S₂(g) → S(surface) + 1/2 O₂(g)", "mean_from_the_starting_surface": {"r²SCAN+rVV10": 1.83, "RPBE": 1.73, "rev-vdW-DF2": 1.81, "HSE06": 1.76}, "methods_on_its_sign": "they agree"}], "the_modified_layer": {"about": "All in r²SCAN+rVV10, as means over each group. For the surface's own atoms, two numbers are the values before and after the modification. Bonds are judged by distance. A back bond joins two of the starting surface's atoms, other than H and terminal groups, and counts as broken once it's 25% longer or another atom has gone into it. ICOHP (more negative for a stronger covalent bond, and not a bond energy) and the bond order ICOBI come from our DFT code's own, still provisional projection, and compare only between bonds of the same elements. Bader's charges are left out where their basins are in doubt. Löwdin's depend on the projection, and show only trends.", "added_atoms": [{"atoms": "8 S, bonded to 4 Sr and 1 Ti", "height_over_those_Å": 1.02, "Bader_charge_e": -1.28, "Löwdin_charge_e": -1.05, "S–Ti": {"length_Å": 2.508, "range_Å": [2.44, 2.58], "ICOHP_eV": -3.06, "ICOBI": 0.72}, "S–Sr": {"length_Å": 2.829, "range_Å": [2.79, 2.88], "ICOHP_eV": -1.11, "ICOBI": 0.15}}, {"atoms": "4 S, bonded to 4 Sr and 2 Ti, with at least one of those over 0.6 Å above it", "height_over_those_Å": 0.05, "Bader_charge_e": -1.25, "Löwdin_charge_e": -0.91, "S–Ti": {"length_Å": 2.368, "ICOHP_eV": -3.19, "ICOBI": 0.52}, "S–Sr": {"length_Å": 2.886, "ICOHP_eV": -0.88, "ICOBI": 0.11}}], "lowest_and_highest_added_atom_over_the_starting_top_Å": [-3.56, 1.25], "mean_distance_to_the_nearest_like_added_atom_Å": {"S": 3.89}, "the_surface's_atoms": [{"atoms": "8 Sr, bonded to 2 S of the added atoms", "rise_Å": 0.28, "Bader_charge_e": [1.63, 1.6], "change_of_Löwdin_charge_e": -0.02, "back_bonds_an_atom": {"before": 8.0, "kept": 6.0, "lost_in_the_exchange": 2.0, "new": {"O": 0.5}}, "kept_back_bonds": {"to": "O", "length_Å": [2.724, 2.833], "ICOHP_eV": [-0.54, -0.5], "ICOBI": [0.062, 0.061]}}, {"atoms": "8 Sr, bonded to 4 S of the added atoms", "rise_Å": 0.69, "Bader_charge_e": [1.61, 1.52], "change_of_Löwdin_charge_e": -0.06, "back_bonds_an_atom": {"before": 6.6, "kept": 4.0, "lost_in_the_exchange": 2.6}, "kept_back_bonds": {"to": "O", "length_Å": [2.623, 2.715], "ICOHP_eV": [-0.56, -0.48], "ICOBI": [0.074, 0.055]}}, {"atoms": "8 Ti, bonded to 1 S of the added atoms", "rise_Å": 0.18, "Bader_charge_e": [2.32, 2.25], "change_of_Löwdin_charge_e": -0.06, "back_bonds_an_atom": {"before": 6.0, "kept": 5.0, "lost_in_the_exchange": 1.0}, "kept_back_bonds": {"to": "O", "length_Å": [1.95, 1.959], "ICOHP_eV": [-4.57, -4.59], "ICOBI": [0.65, 0.686]}}, {"atoms": "4 Ti, bonded to 2 S of the added atoms", "rise_Å": 0.74, "Bader_charge_e": [2.32, 2.16], "change_of_Löwdin_charge_e": -0.15, "back_bonds_an_atom": {"before": 6.0, "kept": 4.0, "lost_in_the_exchange": 2.0}, "kept_back_bonds": {"to": "O", "length_Å": [1.947, 1.961], "ICOHP_eV": [-4.53, -4.6], "ICOBI": [0.628, 0.692]}}], "broken_back_bonds_in_the_cell": 0}, "levels_eV": {"about": "The edges are the highest filled and lowest empty levels on the mesh, from the vacuum over the top face. The whole slab's are often states of its untreated back, so the upper half's take only levels with a third or more of their weight above about the starting slab's middle, and can jump by 1 eV or more as a level crosses that share. They are a thin slab's, which may be surface states, and aren't the bulk's ionisation energy or electron affinity.", "edges": {"r²SCAN+rVV10": {"before": {"whole_slab": [-4.13, -1.73], "upper_half": [-4.13, -1.73]}, "after": {"whole_slab": [-6.13, -4.92], "upper_half": [-6.13, -4.48]}}, "HSE06": {"before": {"whole_slab": [-4.77, -1.25], "upper_half": [-4.77, -1.25]}, "after": {"whole_slab": [-6.51, -4.51], "upper_half": [-6.51, -4.07]}}}, "rise_of_the_vacuum_level_over_the_held_atoms'_potential": {"r²SCAN+rVV10": 3.29, "RPBE": 3.16, "rev-vdW-DF2": 3.04, "HSE06": 3.36}}, "other_structures": {"others_that_r²SCAN+rVV10_relaxed_to_within_0.01_to_0.2_eV_a_cell": 1}, "structure": {"about": "Relaxed in r²SCAN+rVV10, in Cartesian Å, and without its 16 deepest atoms.", "cell": [[11.005, 0.0, 0.0], [0.0, 11.005, 0.0], [0.0, 0.0, 27.0]], "added": ["S 10.99 5.50 11.09", "S 5.48 11.00 11.09", "S 2.74 2.75 11.09", "S 8.24 8.25 11.09", "S 2.72 8.25 10.86", "S 8.23 2.75 10.86", "S 10.98 11.00 10.86", "S 5.48 5.50 10.86", "S 0.01 5.50 6.28", "S 5.51 11.00 6.28", "S 2.76 2.75 6.28", "S 8.26 8.25 6.28"], "others": ["Sr 2.71 10.99 10.33", "Sr 8.21 5.49 10.33", "Sr 5.46 8.24 10.33", "Sr 10.96 2.74 10.33", "Sr 8.23 0.01 10.32", "Sr 2.73 5.51 10.32", "Sr 5.48 2.76 10.32", "Sr 10.99 8.26 10.32", "O 6.88 9.62 8.67", "O 1.37 4.12 8.67", "O 9.64 6.88 8.67", "O 4.14 1.38 8.67", "Ti 8.16 8.25 8.65", "Ti 2.65 2.74 8.65", "Ti 10.91 5.50 8.65", "Ti 5.41 11.00 8.65", "O 6.88 6.87 8.47", "O 1.37 1.37 8.47", "O 4.11 9.64 8.47", "O 9.61 4.14 8.47", "O 6.90 1.39 8.43", "O 1.40 6.90 8.43", "O 4.14 4.16 8.43", "O 9.64 9.67 8.43", "Ti 5.45 5.47 8.28", "Ti 10.95 10.97 8.28", "Ti 2.70 8.22 8.28", "Ti 8.20 2.72 8.28", "O 1.37 9.64 8.18", "O 6.88 4.14 8.18", "O 4.14 6.90 8.18", "O 9.64 1.40 8.18", "Sr 8.12 5.37 6.22", "Sr 2.62 10.87 6.21", "Sr 8.38 0.12 6.20", "Sr 2.88 5.63 6.20", "Sr 10.86 2.62 6.19", "Sr 5.36 8.12 6.19", "Sr 0.13 8.38 6.18", "Sr 5.63 2.88 6.18", "O 2.75 8.26 6.17", "O 8.25 2.75 6.17", "O 0.00 0.01 6.17", "O 5.50 5.51 6.17", "O 4.19 4.06 3.96", "O 4.19 9.57 3.96", "O 9.69 4.06 3.96", "O 9.69 9.57 3.96", "O 4.06 1.31 3.96", "O 4.06 6.82 3.96", "O 9.56 1.31 3.96", "O 9.56 6.82 3.96", "O 1.44 4.19 3.95", "O 1.44 9.69 3.95", "O 6.94 4.19 3.95", "O 6.94 9.69 3.95", "O 1.31 1.44 3.95", "O 1.31 6.94 3.95", "O 6.81 1.44 3.95", "O 6.81 6.94 3.95", "Ti 11.00 0.00 3.92", "Ti 11.00 5.50 3.92", "Ti 5.50 0.00 3.92", "Ti 5.50 5.50 3.92", "Ti 2.75 2.75 3.92", "Ti 2.75 8.26 3.92", "Ti 8.25 2.75 3.92", "Ti 8.25 8.26 3.92"]}, "beyond_DFT": {"method": "The RPA is exact exchange and the random-phase approximation's correlation on PBEsol's orbitals, in our DFT code, as single points without spin on the r²SCAN+rVV10 structures, and rSE adds renormalised single excitations. The slabs have one shifted k-point, or 2×2 where that needed a large correction, and 10 Å or more of vacuum, and the response a cutoff of 200 eV, with our DFT code's own corrections for the mesh and that cutoff. A 2×2 mesh moved three such energies by at most 2%, and six with large corrections by 1 to 22% (about 0.02 eV at most). 400 eV moved three on Si(100) by about 1%. These values haven't been checked against measurements.", "k_mesh": "1×1", "reaction": "O(surface) + H₂S(g) → S(surface) + H₂O(g)", "mean_from_the_starting_surface_eV": {"RPA": 0.12, "RPA+rSE": 0.21}, "doubts": ["rSE may overbind on a metal with an empty d shell: against 13 measured adsorptions on TiO₂ it did so by a mean 29% (0.23 eV), where the plain RPA erred by 8%."]}, "notes_on_the_results": {"doubts": ["An added atom is bonded to a held one, so the slab is thin for this layer."]}, "run_times": ["r²SCAN+rVV10 relaxation of the starting surface in our DFT code, with other functionals' single points (96 atoms): 449 s on 16 vCPUs (AMD EPYC).", "r²SCAN+rVV10 relaxations of a gas in our DFT code, with other functionals' single points, 4 runs (2 to 3 atoms): 143 to 800 s each on 8 vCPUs (AMD EPYC).", "relaxations with the treatment undone, on the learned potential PET-MAD-S (1.6): 157 s on 16 vCPUs (Intel Xeon 6975P-C).", "HSE06 single points in our DFT code, from r²SCAN+rVV10's states (96 atoms): 1,074 s on 32 vCPUs (Intel Xeon).", "basin hopping on the learned potentials PET-MAD-XS and PET-MAD-S (1.6), 2 runs (96 atoms): 2,202 to 2,443 s each on 16 vCPUs (AMD EPYC, Intel Xeon).", "random changes to structures, with no calculation: 5 s on 4 vCPUs (Intel Xeon).", "relaxations with a learned potential, and not DFT (96 atoms): 10 s on one shared H100.", "r²SCAN+rVV10 relaxations of a coverage's candidates in our DFT code, with other functionals' single points (96 atoms): 3,215 s on 16 vCPUs (Intel Xeon).", "HSE06 single points in our DFT code, from r²SCAN+rVV10's states (96 atoms): 54 s on one H100.", "the RPA on PBEsol's orbitals, in our DFT code, 4 runs (3 to 96 atoms): 13 to 48 s each on one H100."]}